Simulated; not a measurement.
{"series": "Core levels after a step on α-cristobalite SiO₂(101) with 4.9 single silanols per nm², at a grafted M–OH: Hf(NMe₂)₄ binds at O–H and loses NMe₂ as HNMe₂", "what_changes": "the hydroxide or amide that is grafted beneath", "about": "These values are gathered from the members' own records, and the series may have further members that aren't given here. A pair of members is compared in the methods that have both. The methods disagree on it if two put it in opposite orders, each by more than any stated margin, and it's otherwise too close to tell if one is within that margin. Signs are counted likewise. A percentage is null where the mean size is within the margin. Agreement between methods doesn't show that they're right.", "quantities": [{"quantity": "Hf 4f7/2 binding energy from the clean face's vacuum level, in eV", "methods_and_checks": ["Plane-wave PAW DFT in VASP 6.6.1, as the difference of total energies with and without a core hole, corrected on a surface for the hole's periodic images. Each functional takes the same structure, which r²SCAN+rVV10 in our DFT code relaxed, mostly from a learned potential's proposal. Each element's binding energies are tied to one measured line, so the functionals' agreement on their size shows little, and it's their changes between members that test them. The runs have a frozen core, and on our test molecules r²SCAN's 2p shifts of Al, Si, P and S were on average 6 to 7% larger than all-electron PySCF's, by up to 0.6 eV, and some metals' were off by as large a share or more. A small shift whose initial- and final-state parts nearly cancel can be off by a larger one. A member with unlike atoms of an element gives the sort that its note names. Unless the quantity names an element, that atom can be of another element from one member to the next, as the one that binds comes first. Outside metals each face has its own zero, its vacuum level, so a change of binding energy between faces includes that of their potentials, and spectra wouldn't show it as it stands. Members can differ in their site and coverage, and their own records have the known errors."], "members": [{"member": "Al(OH)₂", "note": "4f7/2 of Hf in C6H20AlHfN3O2, bonded to 3 N and 2 O; its own record has a doubt; its sort is unchecked against measurements", "r²SCAN": 20.68, "HSE06": 20.69, "PBEsol": 20.34}, {"member": "B(OH)₂", "note": "4f7/2 of Hf in C6H19BHfN3O2, bonded to 3 N and O, and to O of the surface; its sort is unchecked against measurements", "r²SCAN": 20.86, "HSE06": 20.87, "PBEsol": 20.54}, {"member": "Ga(OH)₂", "note": "4f7/2 of Hf in C6H20GaHfN3O2, bonded to 3 N and O, and to 2 O of the surface; its own record has a doubt; its sort is unchecked against measurements", "r²SCAN": 21.42, "HSE06": 21.43, "PBEsol": 21.06}, {"member": "Ge(OH)₃", "note": "4f7/2 of Hf in C6H20GeHfN3O3, bonded to 3 N and O, and to O of the surface; its own record has a doubt; its sort is unchecked against measurements", "r²SCAN": 20.82, "HSE06": 20.82, "PBEsol": 20.5}, {"member": "Hf(OH)₃", "note": "4f7/2 of Hf in C6H21Hf2N3O3, bonded to 3 O, and to 2 O of the surface; its own record has a doubt; its sort is unchecked against measurements. Its energy was slow to settle, probably as electrons drifted into a level that the hole pulls down, so every functional's value may include some or all of that transfer.", "r²SCAN": 22.34, "HSE06": 22.38, "PBEsol": 21.95}, {"member": "In(OH)₂", "note": "4f7/2 of Hf in C6H20HfInN3O2, bonded to 3 N and O, and to 2 O of the surface; its sort is unchecked against measurements", "r²SCAN": 21.44, "HSE06": 21.46, "PBEsol": 21.1}, {"member": "La(OH)₂", "note": "4f7/2 of Hf in C6H21HfLaN3O2, bonded to 3 N and O, and to O of the surface; its own record has a doubt; its sort is unchecked against measurements. Its energy was slow to settle, probably as electrons drifted into a level that the hole pulls down, so every functional's value may include some or all of that transfer.", "HSE06": 21.15, "PBEsol": 20.78}, {"member": "Mg(OH)", "note": "4f7/2 of Hf in C6H19HfMgN3O, bonded to 3 N and O, and to O of the surface; its own record has a doubt; its sort is unchecked against measurements", "r²SCAN": 20.57, "HSE06": 20.57, "PBEsol": 20.24}, {"member": "Sn(OH)₃", "note": "4f7/2 of Hf in C6H21HfN3O3Sn, bonded to 3 N and O, and to 2 O of the surface; its own record has a doubt; its sort is unchecked against measurements", "r²SCAN": 21.79, "HSE06": 21.81, "PBEsol": 21.45}, {"member": "Ta(OH)₄", "note": "4f7/2 of Hf in C6H22HfN3O4Ta, bonded to 3 N and 3 O; its sort is unchecked against measurements", "r²SCAN": 20.39, "HSE06": 20.4, "PBEsol": 20.04}, {"member": "Zn(OH)", "note": "4f7/2 of Hf in C6H19HfN3OZn, bonded to 3 N and O, and to 2 O of the surface; its sort is unchecked against measurements", "r²SCAN": 21.89, "HSE06": 21.92, "PBEsol": 21.52}, {"member": "Zr(OH)₃", "note": "4f7/2 of Hf in C6H21HfN3O3Zr, bonded to 3 N and 2 O, and to O of the surface; its sort is unchecked against measurements", "r²SCAN": 20.5, "HSE06": 20.51, "PBEsol": 20.15}]}, {"quantity": "O 1s binding energy from the clean face's vacuum level, in eV", "methods_and_checks": ["Plane-wave PAW DFT in VASP 6.6.1, as the difference of total energies with and without a core hole, corrected on a surface for the hole's periodic images. Each functional takes the same structure, which r²SCAN+rVV10 in our DFT code relaxed, mostly from a learned potential's proposal. Each element's binding energies are tied to one measured line, so the functionals' agreement on their size shows little, and it's their changes between members that test them. The runs have a frozen core, and on our test molecules r²SCAN's 2p shifts of Al, Si, P and S were on average 6 to 7% larger than all-electron PySCF's, by up to 0.6 eV, and some metals' were off by as large a share or more. A small shift whose initial- and final-state parts nearly cancel can be off by a larger one. A member with unlike atoms of an element gives the sort that its note names. Unless the quantity names an element, that atom can be of another element from one member to the next, as the one that binds comes first. Outside metals each face has its own zero, its vacuum level, so a change of binding energy between faces includes that of their potentials, and spectra wouldn't show it as it stands. Members can differ in their site and coverage, and their own records have the known errors."], "members": [{"member": "Al(OH)₂", "note": "1s of O in C6H20AlHfN3O2, bonded to H, Al and Hf; its own record has a doubt; its sort is unchecked against measurements", "r²SCAN": 537.63, "HSE06": 537.63, "PBEsol": 537.57}, {"member": "B(OH)₂", "note": "1s of O in C6H19BHfN3O2, bonded to B and Hf; its sort is unchecked against measurements", "r²SCAN": 536.83, "HSE06": 536.83, "PBEsol": 536.88}, {"member": "Ga(OH)₂", "note": "1s of O in C6H20GaHfN3O2, bonded to H, Hf and Ga; its own record has a doubt; its sort is unchecked against measurements", "r²SCAN": 536.6, "HSE06": 536.58, "PBEsol": 536.58}, {"member": "Ge(OH)₃", "note": "1s of O in C6H20GeHfN3O3, bonded to Ge and Hf; its own record has a doubt; its sort is unchecked against measurements", "r²SCAN": 536.3, "HSE06": 536.31, "PBEsol": 536.38}, {"member": "Hf(OH)₃", "note": "1s of O in C6H21Hf2N3O3, bonded to H and 2 Hf; its own record has a doubt; its sort is unchecked against measurements", "r²SCAN": 537.33, "HSE06": 537.34, "PBEsol": 537.28}, {"member": "In(OH)₂", "note": "1s of O in C6H20HfInN3O2, bonded to H, Hf and In; its sort is unchecked against measurements", "r²SCAN": 536.71, "HSE06": 536.69, "PBEsol": 536.68}, {"member": "La(OH)₂", "note": "1s of O in C6H21HfLaN3O2, bonded to 2 H and La; its own record has a doubt; its sort is unchecked against measurements", "r²SCAN": 539.57, "HSE06": 539.61, "PBEsol": 539.44}, {"member": "Mg(OH)", "note": "1s of O in C6H19HfMgN3O, bonded to H, Mg and Hf; its own record has a doubt; its sort is unchecked against measurements", "r²SCAN": 537.65, "HSE06": 537.62, "PBEsol": 537.61}, {"member": "Sn(OH)₃", "note": "1s of O in C6H21HfN3O3Sn, bonded to H and Sn; the mean of 1 at 536.90 and 1 at 537.28 in r²SCAN; its own record has a doubt; its sort is unchecked against measurements", "r²SCAN": 537.09, "HSE06": 537.08, "PBEsol": 537.08}, {"member": "Ta(OH)₄", "note": "1s of O in C6H22HfN3O4Ta, bonded to H, Ta and Hf; its sort is unchecked against measurements", "r²SCAN": 537.53, "HSE06": 537.56, "PBEsol": 537.48}, {"member": "Zn(OH)", "note": "1s of O in C6H19HfN3OZn, bonded to H, Zn and Hf; its sort is unchecked against measurements", "r²SCAN": 536.93, "HSE06": 536.91, "PBEsol": 536.93}, {"member": "Zr(OH)₃", "note": "1s of O in C6H21HfN3O3Zr, bonded to H, Zr and Hf; its sort is unchecked against measurements", "r²SCAN": 537.22, "HSE06": 537.23, "PBEsol": 537.18}], "agreement": {"margin": 0.1, "all methods": {"on_each_member's_sign": {"agree": 12, "disagree": 0}, "on_each_pair's_order": {"agree": 59, "disagree": 0, "too_close_to_tell": 7}}, "HSE06 against r²SCAN": {"on_each_member's_sign": {"agree": 12, "disagree": 0}, "on_each_pair's_order": {"agree": 62, "disagree": 0, "too_close_to_tell": 4}, "mean_difference": 0.0, "mean_absolute_difference_as_percent_of_the_mean_size": 0.0, "mean_absolute_difference_in_changes_between_members_as_percent_of_their_mean_size": 2.9}, "PBEsol against r²SCAN": {"on_each_member's_sign": {"agree": 12, "disagree": 0}, "on_each_pair's_order": {"agree": 60, "disagree": 0, "too_close_to_tell": 6}, "mean_difference": -0.025, "mean_absolute_difference_as_percent_of_the_mean_size": 0.0, "mean_absolute_difference_in_changes_between_members_as_percent_of_their_mean_size": 6.9}}}, {"quantity": "N 1s binding energy from the clean face's vacuum level, in eV", "methods_and_checks": ["Plane-wave PAW DFT in VASP 6.6.1, as the difference of total energies with and without a core hole, corrected on a surface for the hole's periodic images. Each functional takes the same structure, which r²SCAN+rVV10 in our DFT code relaxed, mostly from a learned potential's proposal. Each element's binding energies are tied to one measured line, so the functionals' agreement on their size shows little, and it's their changes between members that test them. The runs have a frozen core, and on our test molecules r²SCAN's 2p shifts of Al, Si, P and S were on average 6 to 7% larger than all-electron PySCF's, by up to 0.6 eV, and some metals' were off by as large a share or more. A small shift whose initial- and final-state parts nearly cancel can be off by a larger one. A member with unlike atoms of an element gives the sort that its note names. Unless the quantity names an element, that atom can be of another element from one member to the next, as the one that binds comes first. Outside metals each face has its own zero, its vacuum level, so a change of binding energy between faces includes that of their potentials, and spectra wouldn't show it as it stands. Members can differ in their site and coverage, and their own records have the known errors."], "members": [{"member": "Al(OH)₂", "note": "1s of N in C6H20AlHfN3O2, bonded to 2 C and Hf; its own record has a doubt; its sort is unchecked against measurements", "r²SCAN": 402.91, "HSE06": 402.95, "PBEsol": 403.05}, {"member": "B(OH)₂", "note": "1s of N in C6H19BHfN3O2, bonded to 2 C and Hf; its sort is unchecked against measurements", "r²SCAN": 402.93, "HSE06": 402.98, "PBEsol": 403.11}, {"member": "Ga(OH)₂", "note": "1s of N in C6H20GaHfN3O2, bonded to 2 C and Hf; its own record has a doubt; its sort is unchecked against measurements", "r²SCAN": 403.0, "HSE06": 403.03, "PBEsol": 403.16}, {"member": "Ge(OH)₃", "note": "1s of N in C6H20GeHfN3O3, bonded to 2 C and Hf; its own record has a doubt; its sort is unchecked against measurements", "r²SCAN": 402.9, "HSE06": 402.96, "PBEsol": 403.08}, {"member": "Hf(OH)₃", "note": "1s of N in C6H21Hf2N3O3, bonded to 2 C and Hf; its own record has a doubt; its sort is unchecked against measurements", "r²SCAN": 402.62, "HSE06": 402.66, "PBEsol": 402.79}, {"member": "In(OH)₂", "note": "1s of N in C6H20HfInN3O2, bonded to 2 C and Hf; its sort is unchecked against measurements", "r²SCAN": 402.93, "HSE06": 402.95, "PBEsol": 403.11}, {"member": "La(OH)₂", "note": "1s of N in C6H21HfLaN3O2, bonded to 2 C and Hf; its own record has a doubt; its sort is unchecked against measurements", "r²SCAN": 403.18, "HSE06": 403.24, "PBEsol": 403.33}, {"member": "Mg(OH)", "note": "1s of N in C6H19HfMgN3O, bonded to 2 C and Hf; its own record has a doubt; its sort is unchecked against measurements", "r²SCAN": 402.65, "HSE06": 402.69, "PBEsol": 402.8}, {"member": "Sn(OH)₃", "note": "1s of N in C6H21HfN3O3Sn, bonded to 2 C and Hf; its own record has a doubt; its sort is unchecked against measurements", "r²SCAN": 403.51, "HSE06": 403.53, "PBEsol": 403.68}, {"member": "Ta(OH)₄", "note": "1s of N in C6H22HfN3O4Ta, bonded to 2 C and Hf; its sort is unchecked against measurements", "r²SCAN": 402.47, "HSE06": 402.53, "PBEsol": 402.63}, {"member": "Zn(OH)", "note": "1s of N in C6H19HfN3OZn, bonded to 2 C and Hf; its sort is unchecked against measurements", "r²SCAN": 403.19, "HSE06": 403.22, "PBEsol": 403.37}, {"member": "Zr(OH)₃", "note": "1s of N in C6H21HfN3O3Zr, bonded to 2 C and Hf; its sort is unchecked against measurements", "r²SCAN": 402.59, "HSE06": 402.64, "PBEsol": 402.76}], "agreement": {"margin": 0.1, "all methods": {"on_each_member's_sign": {"agree": 12, "disagree": 0}, "on_each_pair's_order": {"agree": 52, "disagree": 0, "too_close_to_tell": 14}}, "HSE06 against r²SCAN": {"on_each_member's_sign": {"agree": 12, "disagree": 0}, "on_each_pair's_order": {"agree": 52, "disagree": 0, "too_close_to_tell": 14}, "mean_difference": 0.0417, "mean_absolute_difference_as_percent_of_the_mean_size": 0.0, "mean_absolute_difference_in_changes_between_members_as_percent_of_their_mean_size": 5.0}, "PBEsol against r²SCAN": {"on_each_member's_sign": {"agree": 12, "disagree": 0}, "on_each_pair's_order": {"agree": 52, "disagree": 0, "too_close_to_tell": 14}, "mean_difference": 0.166, "mean_absolute_difference_as_percent_of_the_mean_size": 0.0, "mean_absolute_difference_in_changes_between_members_as_percent_of_their_mean_size": 4.6}}}, {"quantity": "C 1s binding energy from the clean face's vacuum level, in eV", "methods_and_checks": ["Plane-wave PAW DFT in VASP 6.6.1, as the difference of total energies with and without a core hole, corrected on a surface for the hole's periodic images. Each functional takes the same structure, which r²SCAN+rVV10 in our DFT code relaxed, mostly from a learned potential's proposal. Each element's binding energies are tied to one measured line, so the functionals' agreement on their size shows little, and it's their changes between members that test them. The runs have a frozen core, and on our test molecules r²SCAN's 2p shifts of Al, Si, P and S were on average 6 to 7% larger than all-electron PySCF's, by up to 0.6 eV, and some metals' were off by as large a share or more. A small shift whose initial- and final-state parts nearly cancel can be off by a larger one. A member with unlike atoms of an element gives the sort that its note names. Unless the quantity names an element, that atom can be of another element from one member to the next, as the one that binds comes first. Outside metals each face has its own zero, its vacuum level, so a change of binding energy between faces includes that of their potentials, and spectra wouldn't show it as it stands. Members can differ in their site and coverage, and their own records have the known errors."], "members": [{"member": "Al(OH)₂", "note": "1s of C in C6H20AlHfN3O2, bonded to 3 H and N; its own record has a doubt; its sort is unchecked against measurements", "r²SCAN": 290.71, "HSE06": 290.75, "PBEsol": 290.67}, {"member": "B(OH)₂", "note": "1s of C in C6H19BHfN3O2, bonded to 3 H and N; its sort is unchecked against measurements", "r²SCAN": 290.76, "HSE06": 290.77, "PBEsol": 290.74}, {"member": "Ga(OH)₂", "note": "1s of C in C6H20GaHfN3O2, bonded to 3 H and N; its own record has a doubt; its sort is unchecked against measurements", "r²SCAN": 290.9, "HSE06": 290.92, "PBEsol": 290.87}, {"member": "Ge(OH)₃", "note": "1s of C in C6H20GeHfN3O3, bonded to 3 H and N; its own record has a doubt; its sort is unchecked against measurements", "r²SCAN": 290.6, "HSE06": 290.63, "PBEsol": 290.57}, {"member": "Hf(OH)₃", "note": "1s of C in C6H21Hf2N3O3, bonded to 3 H and N; its own record has a doubt; its sort is unchecked against measurements", "r²SCAN": 290.5, "HSE06": 290.52, "PBEsol": 290.47}, {"member": "In(OH)₂", "note": "1s of C in C6H20HfInN3O2, bonded to 3 H and N; its sort is unchecked against measurements", "r²SCAN": 290.81, "HSE06": 290.82, "PBEsol": 290.79}, {"member": "La(OH)₂", "note": "1s of C in C6H21HfLaN3O2, bonded to 3 H and N; its own record has a doubt; its sort is unchecked against measurements", "r²SCAN": 291.04, "HSE06": 291.07, "PBEsol": 290.97}, {"member": "Mg(OH)", "note": "1s of C in C6H19HfMgN3O, bonded to 3 H and N; its own record has a doubt; its sort is unchecked against measurements", "r²SCAN": 290.58, "HSE06": 290.6, "PBEsol": 290.54}, {"member": "Sn(OH)₃", "note": "1s of C in C6H21HfN3O3Sn, bonded to 3 H and N; its own record has a doubt; its sort is unchecked against measurements", "r²SCAN": 290.8, "HSE06": 290.82, "PBEsol": 290.75}, {"member": "Ta(OH)₄", "note": "1s of C in C6H22HfN3O4Ta, bonded to 3 H and N; its sort is unchecked against measurements", "r²SCAN": 290.28, "HSE06": 290.3, "PBEsol": 290.25}, {"member": "Zn(OH)", "note": "1s of C in C6H19HfN3OZn, bonded to 3 H and N; its sort is unchecked against measurements", "r²SCAN": 291.01, "HSE06": 291.03, "PBEsol": 290.98}, {"member": "Zr(OH)₃", "note": "1s of C in C6H21HfN3O3Zr, bonded to 3 H and N; its sort is unchecked against measurements", "r²SCAN": 290.49, "HSE06": 290.51, "PBEsol": 290.46}], "agreement": {"margin": 0.1, "all methods": {"on_each_member's_sign": {"agree": 12, "disagree": 0}, "on_each_pair's_order": {"agree": 50, "disagree": 0, "too_close_to_tell": 16}}, "HSE06 against r²SCAN": {"on_each_member's_sign": {"agree": 12, "disagree": 0}, "on_each_pair's_order": {"agree": 52, "disagree": 0, "too_close_to_tell": 14}, "mean_difference": 0.0217, "mean_absolute_difference_as_percent_of_the_mean_size": 0.0, "mean_absolute_difference_in_changes_between_members_as_percent_of_their_mean_size": 3.3}, "PBEsol against r²SCAN": {"on_each_member's_sign": {"agree": 12, "disagree": 0}, "on_each_pair's_order": {"agree": 50, "disagree": 0, "too_close_to_tell": 16}, "mean_difference": -0.035, "mean_absolute_difference_as_percent_of_the_mean_size": 0.0, "mean_absolute_difference_in_changes_between_members_as_percent_of_their_mean_size": 5.3}}}, {"quantity": "shift from the substrate's own line, of a surface atom that the species has changed, in eV", "methods_and_checks": ["Plane-wave PAW DFT in VASP 6.6.1, as the difference of total energies with and without a core hole, corrected on a surface for the hole's periodic images. Each functional takes the same structure, which r²SCAN+rVV10 in our DFT code relaxed, mostly from a learned potential's proposal. Each element's binding energies are tied to one measured line, so the functionals' agreement on their size shows little, and it's their changes between members that test them. The runs have a frozen core, and on our test molecules r²SCAN's 2p shifts of Al, Si, P and S were on average 6 to 7% larger than all-electron PySCF's, by up to 0.6 eV, and some metals' were off by as large a share or more. A small shift whose initial- and final-state parts nearly cancel can be off by a larger one. A member with unlike atoms of an element gives the sort that its note names. Unless the quantity names an element, that atom can be of another element from one member to the next, as the one that binds comes first. Outside metals each face has its own zero, its vacuum level, so a change of binding energy between faces includes that of their potentials, and spectra wouldn't show it as it stands. Members can differ in their site and coverage, and their own records have the known errors."], "members": [{"member": "Al(OH)₂", "note": "1s of surface O bonded to Si, and to Al of the species; its own record has a doubt; its sort is unchecked against measurements", "HSE06": -0.99, "PBEsol": -0.96}, {"member": "B(OH)₂", "note": "1s of surface O bonded to Si, and to B of the species; its sort is unchecked against measurements", "r²SCAN": -0.06, "HSE06": -0.04, "PBEsol": -0.04}, {"member": "Ga(OH)₂", "note": "1s of surface O bonded to Si, and to Ga of the species; its own record has a doubt; its sort is unchecked against measurements", "r²SCAN": -1.7, "HSE06": -1.71, "PBEsol": -1.64}, {"member": "Ge(OH)₃", "note": "1s of surface O bonded to Si, and to Ge of the species; its own record has a doubt; its sort is unchecked against measurements", "r²SCAN": -0.62, "HSE06": -0.59, "PBEsol": -0.59}, {"member": "Hf(OH)₃", "note": "1s of surface O bonded to Si, and to Hf of the species; the mean of 1 at -1.44 and 1 at -1.13 in r²SCAN; its own record has a doubt; its sort is unchecked against measurements", "r²SCAN": -1.29, "HSE06": -1.27, "PBEsol": -1.23}, {"member": "In(OH)₂", "note": "1s of surface O bonded to Si, and to In of the species; its sort is unchecked against measurements", "r²SCAN": -1.89, "HSE06": -1.89, "PBEsol": -1.83}, {"member": "La(OH)₂", "note": "1s of surface O bonded to Si, and to Hf and La of the species; its own record has a doubt; its sort is unchecked against measurements", "r²SCAN": -1.26, "HSE06": -1.22, "PBEsol": -1.21}, {"member": "Mg(OH)", "note": "1s of surface O bonded to Si, and to Mg of the species; its own record has a doubt; its sort is unchecked against measurements", "r²SCAN": -2.29, "HSE06": -2.3, "PBEsol": -2.21}, {"member": "Sn(OH)₃", "note": "1s of surface O bonded to Si, and to Sn of the species; its own record has a doubt; its sort is unchecked against measurements", "r²SCAN": -1.52, "HSE06": -1.52, "PBEsol": -1.49}, {"member": "Ta(OH)₄", "note": "1s of surface O bonded to Si, and to Ta of the species; its own record has a doubt; its sort is unchecked against measurements. Its energy was slow to settle, probably as electrons drifted into a level that the hole pulls down, so every functional's value may include some or all of that transfer.", "HSE06": -0.91, "PBEsol": -0.98}, {"member": "Zn(OH)", "note": "1s of surface O bonded to Si, and to Zn of the species; its sort is unchecked against measurements", "r²SCAN": -1.4, "HSE06": -1.4, "PBEsol": -1.28}, {"member": "Zr(OH)₃", "note": "1s of surface O bonded to Si, and to Zr of the species; its sort is unchecked against measurements", "r²SCAN": -1.52, "HSE06": -1.49, "PBEsol": -1.44}]}]}